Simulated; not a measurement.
{"formula": "LiCuP2O6", "space_group": "C2/c", "property": "electric field gradients and quadrupole couplings", "method": {"name": "r²SCAN", "program": "dft", "known_error": "In our tests on 74 crystals, 83 quadrupole couplings of various elements lay typically 10% from the measured ones, and within 25% four times in five, though small ones can be far off."}, "notes": ["The gradients are for atoms at rest. Vzz is the tensor's principal value of largest size. A coupling is the size of eQVzz/h, for the isotope's tabulated quadrupole moment Q (Stone, IAEA, INDC(NDS)-0833, 2021). A site's number counts its element's sites in the structure's order.", "The remaining notes are on the crystal's structure and ground state.", "r²SCAN binds monovalent Cu in oxides too weakly against divalent Cu and the metal, by about 0.1 eV for each Cu atom in our test against measurement. So it makes Cu₂O unstable against CuO and Cu, though the real one is stable.", "r²SCAN puts Cu's and Ag's filled d levels too high, so such a compound's gap is typically 0.8 to 1.5 eV too narrow, and can close."], "caution": "The crystal's structure or ground state is in some doubt; see the notes after the results.", "values": {"sites": {"Li": {"Vzz_1e21_V_per_m2": -0.157, "asymmetry": 0.47, "isotope": "7Li", "quadrupole_coupling_size_MHz": 0.152, "highest_NQR_line_MHz": 0.079}, "Cu": {"Vzz_1e21_V_per_m2": -8.56, "asymmetry": 0.76, "Vzz_axis": "towards a neighbouring O", "isotope": "63Cu", "quadrupole_coupling_size_MHz": 45.5, "highest_NQR_line_MHz": 24.9}, "P": {"Vzz_1e21_V_per_m2": -7.57, "asymmetry": 0.49}, "O1": {"Vzz_1e21_V_per_m2": 8.33, "asymmetry": 0.21, "isotope": "17O", "quadrupole_coupling_size_MHz": 5.16, "highest_NQR_line_MHz": 1.53}, "O2": {"Vzz_1e21_V_per_m2": 9.55, "asymmetry": 0.38, "isotope": "17O", "quadrupole_coupling_size_MHz": 5.91, "highest_NQR_line_MHz": 1.73}, "O3": {"Vzz_1e21_V_per_m2": 14.0, "asymmetry": 0.38, "isotope": "17O", "quadrupole_coupling_size_MHz": 8.68, "highest_NQR_line_MHz": 2.53}}}, "structure": {"cell": {"a": 10.274, "b": 10.638, "c": 4.702, "beta": 111.28}, "sites": [["Li", "4e", 0, 0.2301, 0.25], ["Cu", "4e", 0, 0.9023, 0.25], ["P", "8f", 0.2134, 0.4143, 0.7431], ["O", "8f", 0.1213, 0.3081, 0.6009], ["O", "8f", 0.1304, 0.1061, 0.1516], ["O", "8f", 0.1748, 0.4646, 0.0228]], "relaxed_in": "r²SCAN", "starting_structure": "a calculated one from the Materials Project"}, "ground_state": {"method": "r²SCAN", "program": "dft", "energy_above_hull_meV_per_atom": 69, "magnetic_order": "none"}, "notes_on_the_results": {"notes": ["By Löwdin's projections, Cu's d orbitals hold 9.79 electrons, and dxy + dx²−y² − (dxz + dyz)/2 − dz² is +0.19, with z along the axis of Vzz. These counts move charge from anions to cations, so they compare only between sites with like neighbours, and to about 0.03 electron. A positive imbalance makes Vzz more positive, but uneven p orbitals, which aren't counted, often outweigh it.", "The remaining notes are on the crystal's structure and ground state.", "Learned potentials relaxed some other structures of this formula and put them higher, and DFT didn't calculate them, so one may still be lower."]}, "run_times": {"this_property": ["r²SCAN single point with electric field gradients (20 atoms, 168 k-points): 7 s on 16 vCPUs (Intel Xeon).", "r²SCAN single point (20 atoms, 168 k-points): 15 s on 16 vCPUs (Intel Xeon).", "Together these used 5.9 vCPU-minutes."]}}